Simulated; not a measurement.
{"formula": "NpSe4Br6", "space_group": "P-1", "property": "refractive index and optical absorption", "method": {"name": "r²SCAN+rVV10 by independent particles, moved to HSE06's gap, without excitons, local fields, phonons or spin–orbit coupling", "program": "dft", "known_error": "We have no test on magnets, and in our tests on 54 other crystals with direct gaps over 1.2 eV, it missed the refractive index measured below the gap by 3% on average."}, "notes": ["Spin–orbit coupling, which is left out, splits a partly filled f shell, and may change the gap and this spectrum markedly.", "The onsets share the error of HSE06's gap. We have no test on such magnets, and in our tests on four magnetic dioxides of actinides HSE06 missed the measured gap by 0.3 eV on average.", "Coordinates of k are in the reciprocal axes of the conventional cell.", "The remaining notes are on the crystal's structure and ground state.", "A partly filled 5f shell has several states in r²SCAN, and a calculation can end in one that is up to 0.1 eV per atom above the lowest, with another gap and another ranking of the magnetic orders.", "The ground state's moments on neptunium are the spins alone, without the orbital moments that spin–orbit coupling brings. The real moments on neptunium, and their order, may be quite different, or they may vanish.", "r²SCAN puts the filled 5f levels of neptunium too high and the empty ones too low, so the real gap may be much wider than r²SCAN's, as it was by 1.5 to 2 eV in our tests of three dioxides.", "r²SCAN+rVV10 can choose the wrong magnetic order, or give one to a crystal that really has none."], "caution": "The crystal's structure or ground state is in some doubt; see the notes after the results.", "structure": {"cell": {"a": 7.002, "b": 6.764, "c": 7.704, "alpha": 99.78, "beta": 92.98, "gamma": 99.96}, "sites": [["Np", "1a", 0, 0, 0], ["Se", "2i", 0.2878, 0.37, 0.5289], ["Se", "2i", 0.4584, 0.6978, 0.6395], ["Br", "2i", 0.0659, 0.6344, 0.8122], ["Br", "2i", 0.1758, 0.9238, 0.3107], ["Br", "2i", 0.3511, 0.1939, 0.9223]], "relaxed_in": "r²SCAN+rVV10", "starting_structure": "a guess, made by putting other elements into another crystal's structure, and relaxing or resizing it with learned potentials"}, "values": {"refractive_index_at_long_wavelengths": 2.56, "electronic_permittivity": 6.54, "refractive_index_at_589_nm": 2.88, "refractive_index_at_589_nm_by_polarisation": {"at 23° from c": 2.49, "at 30° from a": 2.92, "at 46° from b": 3.31}, "birefringence_at_long_wavelengths": 0.617, "birefringence_at_589_nm": 0.814, "abbe_number": null, "onset_of_direct_absorption_at_1_per_μm_eV": 1.56, "onset_above_band_gap_eV": 0.34, "onset_of_direct_absorption_at_10_per_μm_eV": 1.77, "direct_absorption_at_589_nm_per_μm": 18, "efficiency_of_an_ideal_solar_cell_0.5_μm_thick_by_direct_absorption_percent": 22.4}, "ground_state": {"method": "r²SCAN+rVV10", "program": "dft", "energy_above_hull_meV_per_atom": 0, "magnetic_order": "ferromagnetic", "kind_of_order_is_decided_in_this_method": false}, "notes_on_the_results": {"notes": ["Every transition is moved up by 0.72 eV, which makes the least direct gap 1.55 eV, as in HSE06. The band gap in HSE06 is 1.22 eV, and without phonons nothing is absorbed between the two.", "The transition across r²SCAN+rVV10's least direct gap, at the zone-boundary point k = (0.5, 0, 0), is weak: its Kane energy 2|p|²/m is 0.38 eV, as a mean over polarisations. The first transition at that point whose mean Kane energy is 1 eV or more lies 0.40 eV higher.", "Some polarisation reaches 1 per μm at 1.55 eV, and at 1.81 eV all of them do, a spread of 0.26 eV. The first polarisation lies nearly perpendicular to the ab plane and the last at 38° from b, 88° apart.", "Up to 9 eV, the mean ε₂, smoothed by 0.1 eV, has peaks of 5.6 at 2.3 eV, 3.5 at 3.2 eV, 8.0 at 4.1 eV and 3.7 at 8.4 eV.", "Light of 589 nm lies above the direct gap, so the index there is the real part of a complex one, which we haven't tested and which can change fast with the wavelength. The mean index doesn't rise from 656 nm to 486, where it is 2.85 and 2.24, so it has no Abbe number.", "Sunlight (AM1.5G) offers 39.1 mA/cm² above the band gap of 1.22 eV, of which a film 500 nm thick on a mirror, with no reflection at its front, absorbs 26.7 by direct transitions. With only the radiative loss of a perfect absorber with that gap, a film's efficiency would be 22.4%. With so indirect a gap a real film also absorbs with a phonon's help, as silicon does, and could be far more efficient.", "In a magnet one shift for all transitions is crude, and those within an ion's own shell, which colour many such crystals, are missing. Local fields, which are strong in a molecule or a molecular ion, would lower the index most along its bonds, and can halve the birefringence. With Np, spin–orbit coupling could lower the edge by anything from almost nothing to about 1.2 eV, and no value from this spectrum is corrected for that. If p, d or f levels of Np form a band edge, spin–orbit coupling mixes them, which can brighten a weak or forbidden transition, though not one that parity forbids, and can shrink the spread between polarisations. r²SCAN+rVV10 misplaces the f levels of Np, so the transitions from or to them are unreliable.", "The remaining notes are on the crystal's structure and ground state.", "The crystal's relaxation moved far from the starting structure.", "The magnetic order is undecided, since the lowest states are too close to rank with confidence.", "The gap depends on the order: in r²SCAN+rVV10 and on the same k-points, another state, with opposed spins and no net moment, has a gap that is 0.14 eV wider."]}, "run_times": {"this_property": ["HSE06 single point with band energies, 2 runs (11 atoms, 3×3×3 k-mesh, bands at 9 k-points, spin-polarised): 8.6 to 9.1 min each on 16 vCPUs (Intel Xeon).", "PBEsol+U single point, 2 runs (11 atoms, 8 k-points, spin-polarised): 22 s to 2.5 min each on 4 vCPUs (Intel Xeon).", "PBEsol+U search for the lowest filling of the orbitals (11 atoms, 8 k-points, spin-polarised, light settings): 2.8 min on 4 vCPUs (Intel Xeon).", "r²SCAN+rVV10 single point with independent-particle optics, 2 runs (11 atoms, 120 k-points, spin-polarised): 2.2 min (1 k-point for the optics, 31 empty bands) and 17 min (74 empty bands, k·p interpolation between the k-points) on 16 vCPUs (Intel Xeon).", "Together these used 10 vCPU-hours."]}}